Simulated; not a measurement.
{"formula": "CaLa2CoO6", "space_group": "P-1", "property": "magnetic ground state among collinear orders", "method": {"name": "r²SCAN+U (U = 2.3 eV on Co)", "program": "dft", "known_error": "On oxides and halides with a U in our tests, it told rightly whether a magnet has a net moment or is an antiferromagnet in 158 of 184, missed measured ordered moments by 0.3 μB on average, and gave an order to 10 of 11 that really have none. Its competing phases and elements may have used any of our builds. Put on one zero, their energies agreed within 0.13 meV per atom in nine of ten, but about one magnetic run in fifty ended in another state."}, "notes": ["The moments are spins alone, and a site's is that within a sphere whose radius is about 0.4 of its atom's shortest bond.", "The crystal's structure is within 0.1 Å of space group R-3.", "In our tests on oxides, the gap in r²SCAN with a U missed measured ones by 0.5 eV on average, and was about as often too wide as too narrow.", "With a U, an order of the d orbitals can distort a crystal far more than it really does."], "caution": "Some of these results are doubtful; see the notes after them.", "structure": {"cell": {"a": 5.551, "b": 5.563, "c": 5.579, "alpha": 62.19, "beta": 62.28, "gamma": 62.32}, "sites": [["Ca", "1a", 0, 0, 0], ["La", "2i", 0.2567, 0.2565, 0.259], ["Co", "1h", 0.5, 0.5, 0.5], ["O", "2i", 0.1897, 0.7166, 0.3548], ["O", "2i", 0.2851, 0.6431, 0.8128], ["O", "2i", 0.3557, 0.1887, 0.7104]], "relaxed_in": "r²SCAN+U (U = 2.3 eV on Co)", "starting_structure": "a calculated one from the Materials Project"}, "values": {"magnetic_order": "ferromagnetic", "kind_of_order_is_decided_in_this_method": false, "net_moment_μB_per_formula_unit": 1.0, "magnetisation_T": 0.091, "site_moments_μB": {"Co": 1.01}, "list_of_orders": [{"order": "spins opposed in half of the Co–Co pairs at 5.56 Å and none at 5.58 Å", "energy_meV_per_magnetic_atom": -0.1}, {"order": "spins opposed in all of the Co–Co pairs at 5.56 Å and none at 5.58 Å", "energy_meV_per_magnetic_atom": -0.1}, {"order": "spins opposed in none of the Co–Co pairs at 5.56 Å and all at 5.58 Å", "energy_meV_per_magnetic_atom": 0.0}, {"order": "parallel spins", "energy_meV_per_magnetic_atom": 0}]}, "ground_state": {"method": "r²SCAN+U", "program": "dft", "energy_above_hull_meV_per_atom": 43}, "notes_on_the_results": {"notes": ["By their coarse meshes of k-points, the list's energies can be several meV off.", "The lowest orders that were compared lie within 1 meV per magnetic atom of each other, so in this method the crystal would order only below about 10 K, if at all, unless other pairs of spins couple more strongly.", "The crystal's relaxation began in space group R-3 with 10 atoms in the primitive cell, and didn't keep that symmetry.", "The magnetic order is undecided, since the lowest states are too close to rank with confidence. One of them has opposed spins and no net moment, and the values are for another.", "No state is clearly lower than this one, of those found from 13 collinear starts. The list's distances and energies, per Co, are from rougher runs with fewer k-points, on the structure relaxed from parallel spins. With the full k-points, and relaxed only where that promised a gain, the best other state lies 0.1 meV per Co lower. That is so slight that parallel spins are shown by convention. The gap depends on the order: in r²SCAN+U and on the same k-points, another state, with opposed spins and no net moment, has a gap that is 0.06 eV wider. The list leaves out further states, from 0.0 up.", "The electrons with a U may settle in several states, and this is the lowest that a search found in this cell. The orbitals with a U have less symmetry than the starting structure, and the atoms were free to follow. A run that starts from free atoms' orbitals, with high parallel spins, ends instead in another insulating state with moments of 3.3 μB. That lies 135 meV per atom above the lowest state that a search of the orbitals finds, with both on a starting guess that a learned potential had relaxed and DFT hadn't."]}}